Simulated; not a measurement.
{"material": "amorphous Co₆₄Fe₁₉B₁₇", "nominal_atomic_percent": {"B": 17.0, "Co": 64.0, "Fe": 19.0}, "how_its_cells_were_made": "The learned potential PET-OMat-S 1.0 cooled 4 melts of about 100 atoms (starting temperature 2600 to 2900 K) at 72 to 78 K/ps, with its pressure corrected to DFT's, to 45% of their starting temperature, and then to 300 K in a few ps. VASP, in r²SCAN at one k-point, with collinear spin from a ferromagnetic start, then relaxed each glass's atoms and volume at 0 K. So fast a quench leaves more disorder than a real glass has, and the composition may really crystallise or unmix.", "cell": "Number 2 of 4. One cell's values scatter about the glass's.", "atoms_in_the_cell": {"B": 17, "Co": 65, "Fe": 19}, "structure": {"method": "A learned potential's quench, relaxed in r²SCAN by VASP.", "cubic_cell_side_angstrom": 10.105, "positions_angstrom": {"B": [[8.81, 0.65, 5.98], [0.37, 8.78, 9.34], [5.03, 7.48, 4.04], [0.34, 8.1, 5.84], [3.34, 0.18, 6.72], [3.76, 8.85, 7.63], [8.91, 5.84, 7.55], [3.62, 1.75, 2.52], [2.12, 5.32, 8.41], [1.7, 3.05, 3.93], [1.94, 1.16, 7.39], [4.98, 1.8, 9.03], [9.72, 2.98, 8.12], [4.2, 4.28, 0.82], [0.1, 1.49, 1.09], [1.45, 9.4, 2.7], [7.98, 4.82, 0.1]], "Co": [[6.11, 2.51, 7.56], [5.22, 10.01, 0.13], [6.11, 5.32, 3.93], [6.2, 9.28, 4.02], [3.08, 7.3, 4.07], [6.89, 1.42, 9.98], [1.86, 9.29, 8.19], [8.46, 4.37, 4.39], [8.67, 8.75, 5.32], [1.76, 3.45, 5.84], [9.86, 5.39, 0.82], [1.77, 6.12, 5.8], [7.19, 9.06, 8.97], [3.12, 7.0, 7.65], [2.16, 1.2, 5.31], [5.57, 7.67, 7.76], [2.48, 7.95, 1.83], [6.02, 5.43, 1.12], [9.52, 9.44, 7.57], [9.76, 4.23, 6.43], [3.27, 4.86, 4.32], [7.88, 0.69, 4.13], [1.28, 9.89, 0.63], [9.3, 6.42, 5.45], [7.14, 9.4, 1.54], [0.71, 4.85, 4.18], [2.24, 8.66, 5.92], [9.14, 7.36, 9.27], [7.92, 2.58, 6.04], [5.36, 3.73, 5.59], [0.18, 1.76, 6.66], [3.33, 0.15, 1.48], [1.56, 6.95, 9.79], [5.18, 0.14, 7.88], [0.68, 7.77, 3.8], [4.45, 2.2, 0.8], [7.97, 4.03, 8.21], [5.21, 3.62, 2.55], [0.16, 4.98, 8.74], [2.14, 4.69, 0.29], [6.46, 7.16, 2.7], [4.0, 5.96, 2.18], [2.8, 3.66, 2.32], [1.55, 5.89, 2.3], [1.7, 3.16, 8.22], [0.6, 7.16, 7.55], [9.83, 2.24, 4.34], [1.95, 2.28, 0.54], [9.63, 0.05, 2.46], [4.71, 8.54, 2.18], [8.25, 1.35, 8.1], [3.12, 0.95, 9.12], [5.8, 7.66, 0.28], [7.95, 6.79, 1.03], [4.65, 8.74, 5.77], [3.76, 2.18, 6.98], [7.98, 7.59, 7.21], [5.42, 4.96, 7.76], [3.87, 3.53, 9.02], [9.16, 6.04, 2.97], [3.3, 4.61, 6.91], [6.69, 7.39, 5.31], [0.5, 1.19, 8.98], [7.05, 9.83, 6.54], [7.8, 4.21, 2.04]], "Fe": [[8.41, 8.24, 3.17], [5.41, 1.05, 5.45], [4.17, 5.98, 9.55], [7.24, 5.26, 6.26], [1.58, 1.36, 2.77], [9.11, 2.98, 0.02], [6.18, 3.65, 9.8], [0.42, 9.99, 4.71], [3.52, 8.47, 9.78], [0.23, 3.52, 2.19], [8.12, 1.84, 1.91], [6.82, 2.76, 3.94], [0.06, 7.89, 1.35], [7.01, 6.16, 8.91], [8.92, 0.0, 0.07], [3.45, 9.84, 3.89], [5.64, 0.95, 2.56], [3.82, 2.49, 4.35], [4.63, 6.2, 5.78]]}}, "density": {"method": "The volume that VASP's r²SCAN gave after the learned potential's quench.", "known_error": "Against 31 measured amorphous metals it was 3% high on average, and its root-mean-square error in a change was 9%.", "g_per_cm3": 8.17}}